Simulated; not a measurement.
{"formula": "Mo3Al2C", "space_group": "P4_132", "property": "Raman spectrum", "method": {"name": "harmonic modes at Γ, from force constants by perturbation theory in r²SCAN", "program": "The DFT code, with our own scripts for the modes and their symmetries", "known_error": "In our tests on 8 metals, half of 23 measured Raman lines were met within 2.1%, but three were 13 to 15% off; none of those crystals had an imaginary mode at Γ."}, "notes": ["Only a few kinds of bond are examined in naming a mode's motion, so it may also stretch others.", "The lines' areas aren't calculated.", "The k-points can move a metal's low modes far: in our tests a denser mesh raised one by half in one metal, and made a large imaginary one real in another."], "caution": "Some of these results are doubtful; see the notes after them.", "structure": {"cell": {"a": 6.853}, "sites": [["Mo", "12d", 0.125, 0.2015, 0.4515], ["Al", "8c", 0.0668, 0.0668, 0.0668], ["C", "4a", 0.375, 0.375, 0.375]], "relaxed_in": "r²SCAN", "starting_structure": "a calculated one from the Materials Project"}, "values": {"lines_allowed_by_symmetry": 16, "strongest_line_cm-1": null, "strongest_line_percent_of_area": null, "strongest_line_efficiency_1e-9_per_cm_per_sr": null, "total_efficiency_1e-9_per_cm_per_sr": null, "lines": [{"frequency_cm-1": 46, "symmetry": "T2", "kinetic_energy_and_motion": "Mo 99%"}, {"frequency_cm-1": 109, "symmetry": "E", "kinetic_energy_and_motion": "Mo 99%"}, {"frequency_cm-1": 142, "symmetry": "E", "kinetic_energy_and_motion": "Mo 86%"}, {"frequency_cm-1": 165, "symmetry": "T2", "kinetic_energy_and_motion": "Mo 91%"}, {"frequency_cm-1": 173, "symmetry": "A1", "kinetic_energy_and_motion": "Mo 82%, Al 18%"}, {"frequency_cm-1": 188, "symmetry": "T2", "kinetic_energy_and_motion": "Mo 95%"}, {"frequency_cm-1": 194, "symmetry": "E", "kinetic_energy_and_motion": "Mo 99%"}, {"frequency_cm-1": 206, "symmetry": "E", "kinetic_energy_and_motion": "Al 87%"}, {"frequency_cm-1": 242, "symmetry": "T2", "kinetic_energy_and_motion": "Mo 88%"}, {"frequency_cm-1": 292, "symmetry": "T2", "kinetic_energy_and_motion": "Al 79%, Mo 21%"}, {"frequency_cm-1": 326, "symmetry": "A1", "kinetic_energy_and_motion": "Al 82%, Mo 18%"}, {"frequency_cm-1": 373, "symmetry": "T2", "kinetic_energy_and_motion": "Al 99%"}, {"frequency_cm-1": 418, "symmetry": "T2", "kinetic_energy_and_motion": "Al 98%"}, {"frequency_cm-1": 423, "symmetry": "E", "kinetic_energy_and_motion": "Al 99%"}, {"frequency_cm-1": 572, "symmetry": "E", "kinetic_energy_and_motion": "C 96%; stretches Mo–C"}, {"frequency_cm-1": 579, "symmetry": "T2", "kinetic_energy_and_motion": "C 95%; stretches Mo–C"}], "optical_modes_by_where_symmetry_allows_them": {"Raman": "2A1 + 6E + 8T2", "infrared": "9T1", "neither Raman nor infrared": "4A2"}}, "ground_state": {"method": "r²SCAN", "program": "dft", "energy_above_hull_meV_per_atom": 61, "magnetic_order": "none"}, "notes_on_the_results": {"notes": ["In r²SCAN the crystal has no gap, so any laser would be in resonance.", "An imaginary frequency means that in r²SCAN the crystal would distort along that vibration. Moving the atoms along the vibration at 64i cm⁻¹ would lower the space group to P4_1, R3 or C2, or further, depending on how its components are combined.", "An imaginary mode, T1 at 64i cm⁻¹, isn't Raman-active, and so isn't among the lines.", "Its harmonic spectrum, by frozen waves, has a mode of 64i cm⁻¹ at M, so the crystal may distort at 0 K, and all of this is for the undistorted structure."]}, "run_times": {"this_property": ["r²SCAN DFPT Γ-point phonons with their ground state (24 atoms, 250 k-points): 24 min on 16 vCPUs (AMD EPYC)."]}}